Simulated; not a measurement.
{"formula": "Y2TiPt4Ga3", "space_group": "P-4m2", "property": "magnetic ground state among collinear orders", "method": {"name": "r²SCAN", "program": "dft", "known_error": "On metals with no moment on V to Ni or in an f shell in our tests, it told rightly whether a magnet has a net moment or is an antiferromagnet in 4 of 7, gave moments to 7 of 18 that have no magnetic order, and made weak magnets' moments several times too large. Its competing phases and elements may have used any of our builds. Put on one zero, their energies agreed within 0.13 meV per atom in nine of ten, but about one magnetic run in fifty ended in another state."}, "notes": ["The moments are spins alone, and a site's is that within a sphere whose radius is about 0.4 of its atom's shortest bond.", "The values with spin–orbit coupling rest on a further run, with no atom moved and the spins started along c. All the others leave it out.", "The polarisation is averaged over about 0.1 eV."], "caution": "Some of these results are doubtful; see the notes after them.", "structure": {"cell": {"a": 4.068, "c": 11.109}, "sites": [["Y", "2g", 0, 0.5, 0.2578], ["Ti", "1a", 0, 0, 0], ["Pt", "1c", 0.5, 0.5, 0.5], ["Pt", "1d", 0, 0, 0.5], ["Pt", "2g", 0, 0.5, 0.8562], ["Ga", "1b", 0.5, 0.5, 0], ["Ga", "2g", 0, 0.5, 0.6341]], "relaxed_in": "r²SCAN", "starting_structure": "a calculated one from the Alexandria database"}, "values": {"magnetic_order": "ferromagnetic", "kind_of_order_is_decided_in_this_method": false, "net_moment_μB_per_formula_unit": 0.39, "magnetisation_T": 0.025, "site_moments_μB": {"Ti": 0.14}, "spin_polarisation_at_fermi_level_percent": 6, "with_spin_orbit": {"sizes_of_spin_moments_μB": {"Ti": 0.19}, "net_spin_moment_μB_per_formula_unit": 0.49}, "without_it_on_the_same_k_points": {"sizes_of_spin_moments_μB": {"Ti": 0.3}, "net_spin_moment_μB_per_formula_unit": 0.76}, "list_of_orders": [{"order": "spins opposed in all of the Ti–Ti pairs at 11.11 Å", "energy_meV_per_magnetic_atom": -2.3}, {"order": "parallel spins", "energy_meV_per_magnetic_atom": 0}, {"order": "no moments", "energy_meV_per_magnetic_atom": 1.3}]}, "ground_state": {"method": "r²SCAN", "program": "dft", "energy_above_hull_meV_per_atom": 54}, "notes_on_the_results": {"notes": ["By their coarse meshes of k-points, the list's energies can be several meV off.", "The magnetic order is undecided, since the lowest states are too close to rank with confidence. One of them has opposed spins and no net moment, and the values are for another. DFT often gives a metal weak moments that the real one lacks, so this one's may not be real.", "No state is clearly lower than this one, of those found from seven collinear starts. The list's distances and energies, per Ti, are from rougher runs with fewer k-points, on the structure relaxed from parallel spins. With the two compared states relaxed and with the full k-points, the lowest of them lies 0.1 meV per Ti below this state, which is too little to count.", "Its states at the Fermi level have no value with spin–orbit coupling, since the ground state and the further runs with it and without it don't all have the same net moment, which may or may not be the coupling's doing."]}}